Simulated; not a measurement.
{"formula": "ZnBe2S3", "space_group": "Fdd2", "property": "surface energy and band edges", "of": {"face": "(1 3 2)", "terminations": ["ZnBe2S3, with ZnBe2S3 at 1.78 Å beneath it as cut", "ZnBe2S3, with ZnBe2S3 at 1.78 Å beneath it as cut"]}, "method": {"name": "r²SCAN on a slab, with HSE06 for the band edges that are marked so", "program": "dft", "known_error": "In our tests on ten faces, ionisation energies were on average 0.4 eV off in HSE06 and 0.8 in r²SCAN, and up to 1.1 and 1.7 too low (MgO), and seven faces' affinities 0.3 and 0.4 eV off on average, and up to 0.9 and 1.2; the surface energy is untested."}, "notes": ["The band edges are the crystal's own, and leave out the face's states in the gap, which either side may hold.", "The cut breaks 7.4 Be–S (2.09 to 2.15 Å) and 3.7 Zn–S (2.30 to 2.31 Å) bonds per nm², for the two new faces together.", "The slab's two sides end in the same planes, but their atoms may lie differently, so its energy and stress are their means, and any pair of numbers has one for each.", "The slab is bare and stoichiometric. A learned potential (PET-OMat) chose its cut and starting positions, from which r²SCAN relaxed it, with its middle held. A reconstruction may have been missed.", "The remaining notes are on the crystal's structure and ground state.", "The gap in r²SCAN is typically 20 to 30% too narrow, by our tests."], "structure": {"cell": {"a": 7.148, "b": 21.424, "c": 10.031}, "sites": [["Zn", "16b", 0.0017, 0.1696, 0], ["Be", "8a", 0, 0, 0.0005], ["Be", "8a", 0, 0, 0.4999], ["Be", "16b", 0.0009, 0.1656, 0.4991], ["S", "16b", 0.0018, 0.2576, 0.1332], ["S", "16b", 0.0161, 0.4212, 0.6233], ["S", "16b", 0.0162, 0.0825, 0.6174]], "relaxed_in": "r²SCAN", "starting_structure": "a calculated one from the Alexandria database", "slab": {"atoms": 216, "thickness_A": 16.0, "surface_cell": {"a": 15.1, "b": 15.16, "gamma": 70.5}}}, "values": {"mean_surface_energy_J_per_m2": 0.62, "ionisation_energy_eV": [6.56, 6.53], "electron_affinity_eV": [3.01, 2.98], "ionisation_energy_hse06_eV": [6.95, 6.92], "electron_affinity_hse06_eV": [2.86, 2.82], "empty_surface_states_below_conduction_bottom_eV": 0.24, "mean_tensile_surface_stress_averaged_over_directions_N_per_m": 0.4, "outer_atoms_move_out_from_slab_middle_A": [{"S": {"least": 0.03, "greatest": 0.19}, "Zn": -0.34, "Be": -0.42}, {"S": {"least": 0.02, "greatest": 0.19}, "Zn": -0.34, "Be": -0.42}]}, "ground_state": {"method": "r²SCAN", "program": "dft", "energy_above_hull_meV_per_atom": 19, "magnetic_order": "none"}, "run_times": {"this_property": ["The learned potential PET-OMat, first guess at the structure, which DFT may not use (24 atoms): 12 s on 4 vCPUs (AMD EPYC).", "The learned potential PET-OMat, screening and relaxations of candidate slabs, 4 runs: from 10 s (at most 128 atoms) to 6.5 min (at most 128 atoms, 14 faces) on 16 vCPUs, summing to 8.8 min.", "r²SCAN relaxation in a fixed cell, 6 runs (cell with vacuum): from 15 s (24 atoms, 9 k-points, 4 steps) to 2.8 min (216 atoms, 4 k-points, 4 steps) on 16 vCPUs (AMD EPYC), summing to 6.5 min.", "r²SCAN single point, 5 runs (24 atoms): from 18 s (4 k-points, cell with vacuum) to 35 s (56 k-points) on 4 vCPUs (AMD EPYC), summing to 2.2 min.", "r²SCAN single point, 8 runs (cell with vacuum): from 20 s (72 atoms, 4 k-points) to 2.2 min (216 atoms, 4 k-points) on 16 vCPUs (AMD EPYC), summing to 8.0 min.", "r²SCAN single point with band energies, 3 runs (cell with vacuum): from 62 s (48 atoms, 16 k-points, bands at 20 k-points) to 9.3 min (216 atoms, 4 k-points, bands at 14 k-points) on 16 vCPUs (AMD EPYC), summing to 13 min.", "r²SCAN single point with band energies, 2 runs (24 atoms, bands at 1 k-point): 24 s (15 k-points) and 32 s (25 k-points) on 4 vCPUs (AMD EPYC).", "HSE06 single point with band energies (24 atoms, 15 k-points, bands at 1 k-point): 26 s on 16 vCPUs (AMD EPYC).", "HSE06 single point, 3 runs (cell with vacuum): from 62 s (24 atoms, 4 k-points) to 34 min (72 atoms, 4 k-points) on 16 vCPUs (AMD EPYC), summing to 41 min.", "Together these used 21 vCPU-hours.", "These runs were for 3 cuts of its faces together."]}}